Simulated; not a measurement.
{"formula": "SrCu2TiS4", "space_group": "I222", "property": "Bader charges", "method": {"name": "r²SCAN, with Bader's analysis of the density", "program": "our DFT code", "known_error": "In our tests on over 100 crystals, our DFT code's and VASP's mean charges of an element differed by 0.01 e in the median, and by about 0.3 e at most, in perchlorates, where our DFT code's match a calculation with all the electrons."}, "notes": ["A Bader charge is not an oxidation state: in a salt it's usually smaller, and in an alloy it also counts how the atoms share the space.", "Our own script averages the atoms' charges, and gives any maximum of the density on a bond between two like atoms of a non-metal or metalloid to those atoms.", "The remaining notes are on the crystal's structure and ground state.", "r²SCAN puts Cu's and Ag's filled d levels too high, so such a compound's gap is typically 0.6 to 1.1 eV too narrow, and can close."], "structure": {"cell": {"a": 6.069, "b": 7.102, "c": 7.888}, "sites": [["Sr", "2a", 0, 0, 0], ["Cu", "4j", 0, 0.5, 0.1592], ["Ti", "2c", 0, 0, 0.5], ["S", "8k", 0.2113, 0.1852, 0.3281]], "relaxed_in": "r²SCAN", "starting_structure": "a calculated one from the Alexandria database"}, "values": {"mean_charges_e": {"Sr": 1.59, "Cu": 0.44, "Ti": 1.8, "S": -1.07}, "mean_basin_volumes_Å3": {"Sr": 19.5, "Cu": 15.0, "Ti": 9.9, "S": 27.6}}, "ground_state": {"method": "r²SCAN", "program": "our DFT code", "energy_above_hull_meV_per_atom": 81, "magnetic_order": "none"}, "run_times": {"this_property": ["Our DFT code, r²SCAN single point with Bader charges (8 atoms, 6×6×6 k-mesh): 20 s on 4 vCPUs (AMD EPYC)."]}}